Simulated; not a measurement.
{"material": "amorphous SiO₂/largely crystalline HfO₂ with an oxide layer of 75% Pa and 25% Eu", "family": "dipole layers between amorphous silica and largely crystalline hafnia", "design": {"dopant": "Pa", "codopant": "Eu", "share": 25}, "added_cations_1e14_per_cm2": {"Eu": 1.81, "Pa": 5.44}, "method": "Learned potentials made this structure. NEP89 quenched the two films, and PET-MAD relaxed them, and then, with every mass set to 25 u, melted the middle of the stack at 5000 K, held it at 3200 K for 4.5 ps, cooled it to 1400 K in 9 ps and then to 100 K, and relaxed it. r²SCAN in VASP at 420 eV (PAW, Γ point, dipole correction) then relaxed it for up to 12 steps, towards 0.12 eV/Å. Atoms tagged 0 stayed where the potentials put them, and those tagged 2 moved as one body. A threshold shift is the vacuum step of a blank, which is the same stack with a layer of HfO₂, less this stack's. The learned potential is poor for open 4f shells, so it melted Y in place of Eu, and only the DFT relaxation tells the two apart. There Eu is trivalent, with its 4f electrons held in the core, so their levels are left out of the gap. Our DFT code has no PAW file of Eu, Gd or Yb with 4f in the core, so VASP calculated these cells. The undoped ones are our DFT code's.", "check_against_measurements": "This method missed its check: for six elements, differences between mean shifts were 0.32 V off, where 0.25 was allowed and predicting no change gives 0.44. That supports a large change's direction, and not its size. The other quantities are unchecked. No measured shift was compared for Eu. No measured shift was compared for Pa.", "limits": "There is no silicon channel, gate metal or fixed charge, and the layer was put at the interface by hand. The potentials have no explicit long-range electrostatics. PET-MAD's energies favour large dipoles more than r²SCAN's do, so it probably exaggerates differences between layers. The slab's free faces can set its gap. The melt's height is fixed by an assumed volume for each oxide, which the added thickness mostly repeats.", "note": "This is one small glass. Its step scatters from glass to glass by 0.6 to 1.2 V, depending on the layer, so only the mean of many is a prediction. A state's shares are of its weight inside VASP's PAW spheres, and another division would give other shares.", "zero_of_the_shifts": "The blank only adds HfO₂ to HfO₂, which should shift nothing, yet its vacuum step lies 0.26 ± 0.05 V from that of the stack with no layer, for an unknown cause. So the zero of these shifts is unsure by about that much, and those from the blank were mostly more negative than the measured ones.", "threshold_shift_of_all_cells_V": {"mean": -0.34, "standard_error": 0.055, "cells": 128, "mean_from_the_stack_with_no_layer": -0.075}, "r2SCAN": {"vacuum_step_hafnia_less_silica_eV": -1.063, "slab_gap_eV": 2.759, "highest_filled_state_shares": {"O": 0.95, "Si": 0.0, "Hf": 0.05, "Pa": 0.0, "Eu": 0.0}, "lowest_empty_state_shares": {"O": 0.01, "Si": 0.0, "Hf": 0.0, "Pa": 0.98, "Eu": 0.0}, "threshold_shift_V": -0.53, "largest_force_left_eV_per_angstrom": 0.565, "dopants": {"Eu": {"effective_coordination_number": 4.94, "oxygen_bond_angstrom": 2.295, "share_of_its_oxygens_on_Si": 0.42, "share_of_its_oxygens_on_Hf": 0.33}, "Pa": {"effective_coordination_number": 5.21, "oxygen_bond_angstrom": 2.173, "share_of_its_oxygens_on_Si": 0.39, "share_of_its_oxygens_on_Hf": 0.54}}, "Si_O_Si_bridges": 40, "oxygens_on_one_Si": 16, "O_O_bonds": 0}, "structure_from_the_learned_potentials": {"cell_angstrom": [10.5, 10.5, 29.0], "elements": "O O O Si O Si O Si O O O Si Si O Si O Si O O Si O O O Si Si O O O Si Si O Si O Si O Si O Si O Si O O Si O Si O O O O Si O O O O O O O O O O Si O Si O Si O O O O O Si O O O O O Hf O Hf Hf Hf Hf O O O O Hf O O Hf O O Hf O O Hf O O Hf O O O Hf O O O O Hf O Hf Hf O O O Hf O Hf O Hf O Hf O O Hf O O O O O O O O O O Hf Hf O Hf O Hf O O Hf O Pa O O O Eu Eu O Pa O Pa Pa O Pa O O O O O O O Pa O O O O O", "tags": "00010110010111000001011011011100011010101001101101001010110000110101000111112111221121212222221222112111212122122211121211122221211211212212211211111111111111111111111111", "positions_angstrom": [[5.747, 2.725, 7.378], [1.735, 3.892, 5.409], [0.318, 4.396, 7.555], [6.094, 3.231, 8.914], [6.294, 5.914, 7.238], [3.3, 3.854, 10.476], [0.167, 5.008, 10.234], [0.259, 4.372, 5.928], [9.318, 0.576, 5.147], [5.558, 6.997, 15.812], [5.131, 6.697, 5.142], [0.923, 8.88, 11.48], [1.076, 4.836, 8.897], [9.867, 1.503, 13.359], [8.843, 1.992, 5.807], [10.344, 5.91, 5.525], [7.461, 5.685, 8.34], [9.013, 8.357, 5.787], [1.593, 8.544, 7.511], [6.842, 8.001, 10.356], [6.5, 4.325, 5.187], [5.669, 8.838, 9.573], [9.931, 9.544, 11.882], [5.953, 2.95, 5.788], [1.762, 7.824, 8.937], [1.34, 7.927, 12.685], [3.918, 0.04, 8.374], [2.182, 3.714, 9.298], [9.492, 1.36, 14.96], [4.31, 8.956, 8.734], [9.634, 3.344, 5.318], [9.035, 6.769, 5.989], [1.346, 0.962, 8.18], [1.246, 6.72, 16.508], [3.27, 2.638, 11.554], [6.416, 5.857, 5.608], [0.636, 8.211, 10.033], [2.049, 9.017, 6.029], [6.586, 2.108, 9.951], [10.226, 0.905, 8.21], [2.816, 1.504, 13.988], [4.352, 7.884, 7.48], [3.193, 3.701, 6.137], [1.786, 6.258, 8.625], [0.921, 4.983, 11.698], [0.735, 9.336, 5.171], [3.119, 8.342, 9.648], [2.562, 5.119, 11.368], [9.304, 1.963, 7.376], [7.2, 2.102, 11.485], [8.743, 6.346, 7.562], [9.842, 10.011, 7.484], [1.124, 7.574, 17.932], [4.4, 3.028, 5.224], [6.569, 7.706, 11.912], [3.531, 5.275, 6.618], [4.774, 3.962, 9.682], [10.386, 5.707, 12.729], [7.236, 1.981, 5.472], [2.794, 10.474, 6.136], [9.833, 9.723, 5.884], [7.792, 6.409, 5.034], [8.872, 10.211, 10.761], [7.839, 0.599, 11.588], [3.943, 6.858, 6.244], [9.771, 0.692, 9.78], [7.516, 4.09, 8.657], [7.12, 6.561, 9.641], [2.828, 7.73, 5.431], [3.059, 2.506, 7.259], [2.815, 0.906, 7.489], [6.101, 2.338, 12.597], [0.629, 2.861, 18.221], [7.117, 7.969, 17.818], [6.776, 0.978, 17.826], [3.352, 2.629, 18.079], [0.555, 5.682, 23.536], [3.762, 5.32, 18.042], [6.725, 2.564, 16.507], [9.651, 4.344, 17.691], [2.306, 8.346, 22.431], [7.554, 5.682, 23.536], [8.931, 4.925, 15.801], [6.22, 9.769, 15.251], [7.556, 6.935, 21.952], [5.792, 2.458, 20.199], [9.304, 8.346, 22.434], [7.841, 7.366, 14.748], [7.553, 4.211, 22.148], [5.802, 3.095, 22.438], [0.554, 9.461, 22.148], [9.303, 4.534, 23.963], [7.556, 0.43, 23.542], [7.552, 1.684, 21.96], [5.806, 8.164, 20.334], [0.555, 0.429, 23.542], [5.809, 9.783, 23.963], [2.304, 4.532, 23.966], [4.28, 5.393, 16.07], [2.321, 3.004, 20.35], [7.557, 9.463, 22.145], [5.047, 2.07, 15.654], [7.422, 7.08, 19.726], [2.746, 6.85, 15.84], [5.799, 1.727, 23.914], [6.206, 4.588, 16.508], [2.303, 6.975, 23.904], [0.632, 6.937, 19.901], [5.804, 6.977, 23.906], [4.053, 5.682, 23.534], [7.433, 6.316, 16.474], [4.051, 4.209, 22.146], [9.302, 9.781, 23.966], [9.306, 1.725, 23.914], [0.371, 1.573, 19.807], [2.129, 0.48, 19.899], [4.311, 6.638, 19.765], [2.302, 1.722, 23.917], [6.032, 6.874, 13.691], [5.802, 4.536, 23.96], [3.935, 1.706, 19.818], [3.478, 9.8, 16.213], [4.765, 5.259, 14.014], [2.302, 3.092, 22.441], [0.554, 6.934, 21.951], [4.055, 6.935, 21.951], [2.307, 9.78, 23.961], [8.112, 3.082, 18.043], [9.307, 6.975, 23.908], [9.322, 2.909, 20.369], [2.226, 8.281, 20.282], [0.554, 1.682, 21.959], [2.455, 5.768, 20.14], [0.798, 3.492, 12.4], [9.302, 3.094, 22.44], [2.128, 4.322, 18.782], [4.051, 1.683, 21.959], [5.807, 8.346, 22.432], [9.33, 7.813, 20.265], [4.057, 0.429, 23.541], [4.059, 9.462, 22.148], [8.448, 5.895, 18.223], [7.737, 1.826, 19.632], [0.554, 4.209, 22.149], [2.581, 9.416, 18.402], [1.933, 10.16, 11.479], [0.999, 5.168, 16.899], [7.301, 5.194, 13.378], [4.47, 3.035, 13.666], [9.566, 8.676, 14.228], [6.015, 5.674, 19.718], [8.962, 4.177, 13.55], [4.305, 8.072, 13.552], [5.753, 9.577, 17.026], [1.36, 1.44, 12.488], [3.017, 3.777, 15.545], [2.326, 1.921, 16.243], [9.26, 0.512, 19.498], [9.144, 10.382, 15.404], [1.413, 0.403, 17.346], [0.371, 7.512, 15.429], [0.19, 5.124, 19.299], [8.392, 3.205, 11.739], [8.147, 2.355, 15.077], [2.652, 8.758, 14.357], [1.122, 10.064, 14.265], [0.22, 2.251, 15.586], [4.434, 0.079, 18.759], [4.142, 7.992, 18.23], [8.152, 8.95, 10.088]]}, "structure_after_r2SCAN": {"cell_angstrom": [10.5, 10.5, 29.0], "elements": "O O O Si O Si O Si O O O Si Si O Si O Si O O Si O O O Si Si O O O Si Si O Si O Si O Si O Si O Si O O Si O Si O O O O Si O O O O O O O O O O Si O Si O Si O O O O O Si O O O O O Hf O Hf Hf Hf Hf O O O O Hf O O Hf O O Hf O O Hf O O Hf O O O Hf O O O O Hf O Hf Hf O O O Hf O Hf O Hf O Hf O O Hf O O O O O O O O O O Hf Hf O Hf O Hf O O Hf O Pa O O O Eu Eu O Pa O Pa Pa O Pa O O O O O O O Pa O O O O O", "tags": "00010110010111000001011011011100011010101001101101001010110000110101000111112111221121212222221222112111212122122211121211122221211211212212211211111111111111111111111111", "positions_angstrom": [[5.747, 2.725, 7.378], [1.735, 3.892, 5.409], [0.318, 4.396, 7.555], [6.131, 3.208, 8.909], [6.294, 5.914, 7.238], [3.345, 3.859, 10.394], [0.237, 5.104, 10.197], [0.259, 4.372, 5.928], [9.318, 0.576, 5.147], [5.805, 7.264, 15.695], [5.131, 6.697, 5.142], [1.008, 8.99, 11.342], [1.113, 4.867, 8.855], [9.919, 1.43, 13.338], [8.843, 1.992, 5.807], [10.344, 5.91, 5.525], [7.461, 5.685, 8.34], [9.013, 8.357, 5.787], [1.593, 8.544, 7.511], [6.941, 8.082, 10.24], [6.5, 4.325, 5.187], [5.712, 8.871, 9.515], [9.968, 9.483, 11.827], [5.953, 2.95, 5.788], [1.796, 7.82, 8.919], [1.77, 8.075, 12.403], [3.918, 0.04, 8.374], [2.208, 3.735, 9.249], [9.75, 1.647, 14.972], [4.328, 8.967, 8.721], [9.634, 3.344, 5.318], [9.035, 6.769, 5.989], [1.346, 0.962, 8.18], [1.424, 7.009, 16.275], [3.322, 2.655, 11.471], [6.416, 5.857, 5.608], [0.637, 8.207, 9.968], [2.049, 9.017, 6.029], [6.654, 2.097, 9.947], [10.226, 0.905, 8.21], [2.969, 1.802, 13.947], [4.352, 7.884, 7.48], [3.193, 3.701, 6.137], [1.865, 6.262, 8.572], [1.029, 5.039, 11.636], [0.735, 9.336, 5.171], [3.145, 8.35, 9.645], [2.671, 5.13, 11.322], [9.304, 1.963, 7.376], [7.31, 2.092, 11.47], [8.743, 6.346, 7.562], [9.842, 10.011, 7.484], [1.382, 7.858, 17.702], [4.4, 3.028, 5.224], [6.803, 7.884, 11.819], [3.531, 5.275, 6.618], [4.826, 3.972, 9.65], [10.6, 5.828, 12.702], [7.236, 1.981, 5.472], [2.794, 10.474, 6.136], [9.833, 9.723, 5.884], [7.792, 6.409, 5.034], [8.93, 10.209, 10.719], [7.904, 0.567, 11.592], [3.943, 6.858, 6.244], [9.774, 0.744, 9.77], [7.516, 4.09, 8.657], [7.136, 6.588, 9.623], [2.828, 7.73, 5.431], [3.059, 2.506, 7.259], [2.815, 0.906, 7.489], [6.21, 2.322, 12.576], [0.978, 3.13, 17.952], [7.421, 8.174, 17.582], [7.024, 1.151, 17.634], [3.695, 3.013, 17.89], [0.872, 5.953, 23.264], [3.99, 5.692, 17.849], [6.899, 2.738, 16.373], [9.924, 4.554, 17.518], [2.623, 8.617, 22.159], [7.871, 5.953, 23.264], [9.129, 5.102, 15.642], [6.989, 9.924, 15.135], [7.873, 7.206, 21.68], [6.1, 2.668, 19.924], [9.622, 8.616, 22.162], [8.092, 7.472, 14.609], [7.87, 4.482, 21.876], [6.119, 3.366, 22.166], [0.871, 9.732, 21.876], [9.62, 4.805, 23.691], [7.873, 0.701, 23.27], [7.87, 1.955, 21.688], [6.133, 8.455, 20.072], [0.872, 0.7, 23.27], [6.126, 10.054, 23.691], [2.622, 4.803, 23.693], [4.53, 5.67, 15.916], [2.617, 3.262, 20.101], [7.874, 9.734, 21.873], [5.195, 2.273, 15.526], [7.724, 7.336, 19.498], [2.95, 7.056, 15.637], [6.116, 1.998, 23.642], [6.393, 4.78, 16.341], [2.62, 7.246, 23.631], [0.923, 7.205, 19.661], [6.121, 7.248, 23.634], [4.37, 5.953, 23.262], [7.663, 6.457, 16.329], [4.368, 4.48, 21.874], [9.62, 10.052, 23.694], [9.623, 1.996, 23.642], [0.69, 1.87, 19.576], [2.432, 0.745, 19.634], [4.588, 6.953, 19.538], [2.619, 1.993, 23.644], [6.289, 7.091, 13.569], [6.119, 4.808, 23.688], [4.235, 1.971, 19.548], [3.807, 9.831, 15.89], [4.957, 5.573, 13.865], [2.619, 3.363, 22.169], [0.871, 7.205, 21.678], [4.372, 7.206, 21.678], [2.624, 10.051, 23.689], [8.36, 3.284, 17.804], [9.624, 7.246, 23.636], [9.632, 3.19, 20.072], [2.533, 8.541, 20.005], [0.871, 1.953, 21.687], [2.736, 6.044, 19.958], [0.771, 3.537, 12.274], [9.62, 3.365, 22.168], [2.414, 4.636, 18.606], [4.368, 1.954, 21.686], [6.124, 8.617, 22.16], [9.635, 8.082, 20.005], [4.374, 0.7, 23.269], [4.376, 9.733, 21.875], [8.705, 6.078, 18.052], [8.05, 2.034, 19.382], [0.872, 4.48, 21.876], [2.825, 9.684, 18.151], [1.78, 10.408, 11.161], [1.148, 5.472, 16.648], [7.47, 5.327, 13.252], [4.6, 3.333, 13.444], [9.497, 9.196, 14.276], [6.268, 5.974, 19.46], [9.142, 4.321, 13.446], [4.65, 8.37, 13.404], [6.017, 9.702, 16.777], [1.447, 1.496, 12.526], [3.258, 4.124, 15.391], [2.673, 2.268, 16.097], [9.613, 0.778, 19.273], [9.599, 10.774, 15.737], [1.752, 0.668, 17.036], [0.648, 7.924, 15.188], [0.497, 5.395, 19.067], [8.478, 3.221, 11.728], [8.36, 2.575, 14.998], [2.875, 8.797, 14.159], [1.363, 10.27, 13.869], [0.521, 2.641, 15.258], [4.605, 0.417, 18.318], [4.483, 8.337, 18.019], [8.228, 9.024, 9.904]]}, "run_times": ["melt and quench of 2 cells with the learned potential PET-MAD, 64 runs (170 atoms): 2,748 to 5,863 s each on 4 vCPUs (AMD EPYC, Intel Xeon).", "r²SCAN relaxation in VASP, 128 runs (170 atoms): 1,240 to 6,112 s each on 16 vCPUs (AMD EPYC, Intel Xeon).", "HSE06 single point in VASP, 4 runs (170 atoms): 1,778 to 3,280 s each on 16 vCPUs (AMD EPYC)."]}